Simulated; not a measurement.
{"formula": "Sc4PdAu3", "space_group": "Pmmm", "property": "electric field gradients and quadrupole couplings", "method": {"name": "r²SCAN", "program": "our DFT code", "known_error": "These runs use's own PAW data, which differ from the ground state's."}, "notes": ["The gradients are for atoms at rest. Vzz is the tensor's principal value of largest size. A coupling is the size of eQVzz/h, for the isotope's tabulated quadrupole moment Q (Stone, IAEA, INDC(NDS)-0833, 2021). A site's number counts its element's sites in the structure's order.", "Spin–orbit coupling is left out, which can move the gradients at and beside Au. In our tests it moved some heavy elements' by next to nothing, and Bi's in Bi₂Se₃ by over half."], "caution": "Some of these results are doubtful; see the notes after them.", "values": {"sites": {"Sc1": {"Vzz_1e21_V_per_m2": 0.28, "asymmetry": 0.65, "isotope": "45Sc", "quadrupole_coupling_size_MHz": 1.48, "highest_NQR_line_MHz": 0.303}, "Sc2": {"Vzz_1e21_V_per_m2": 0.14, "asymmetry": 0.04, "isotope": "45Sc", "quadrupole_coupling_size_MHz": 0.748, "highest_NQR_line_MHz": 0.16}, "Sc3": {"Vzz_1e21_V_per_m2": 0.11, "asymmetry": 0.93, "isotope": "45Sc", "quadrupole_coupling_size_MHz": 0.61, "highest_NQR_line_MHz": 0.119}, "Pd": {"Vzz_1e21_V_per_m2": 1.14, "asymmetry": 0.3, "isotope": "105Pd", "quadrupole_coupling_size_MHz": 18.2, "highest_NQR_line_MHz": 5.37}, "Au1": {"Vzz_1e21_V_per_m2": 1.41, "asymmetry": 0.52, "Vzz_axis": "along a", "isotope": "197Au", "quadrupole_coupling_size_MHz": 18.6, "highest_NQR_line_MHz": 9.71}, "Au2": {"Vzz_1e21_V_per_m2": 1.21, "asymmetry": 0.4, "Vzz_axis": "along a", "isotope": "197Au", "quadrupole_coupling_size_MHz": 16.0, "highest_NQR_line_MHz": 8.23}}}, "structure": {"cell": {"a": 3.369, "b": 4.755, "c": 9.491}, "sites": [["Sc", "1a", 0, 0, 0], ["Sc", "1c", 0, 0, 0.5], ["Sc", "2r", 0, 0.5, 0.2446], ["Pd", "1f", 0.5, 0.5, 0], ["Au", "1h", 0.5, 0.5, 0.5], ["Au", "2s", 0.5, 0, 0.247]], "relaxed_in": "r²SCAN", "starting_structure": "a calculated one from the Alexandria database"}, "ground_state": {"method": "r²SCAN", "program": "our DFT code", "energy_above_hull_meV_per_atom": 7, "magnetic_order": "none"}, "notes_on_the_results": {"notes": ["At Au1, a coarser mesh of k-points changes the gradient by 10%.", "At Au2, a coarser mesh of k-points changes the gradient by 15%.", "By Löwdin's projections in our DFT code, Au1's d orbitals hold 9.60 electrons, and dxy + dx²−y² − (dxz + dyz)/2 − dz² is 0.00, with z along the axis of Vzz; Au2's d orbitals hold 9.59 electrons, and dxy + dx²−y² − (dxz + dyz)/2 − dz² is 0.00, with z along the axis of Vzz. These counts move charge from anions to cations, so they compare only between sites with like neighbours, and to about 0.03 electron. A positive imbalance makes Vzz more positive, but uneven p orbitals, which aren't counted, often outweigh it.", "The gradient at Pd is what is left of large parts that cancel. In our repeats of gradients over 0.3 × 10²¹ V/m² that passed our other checks, our DFT code's and VASP's sizes differed by over a quarter at 3 of 36 sites of Pd.", "The gradient at Au1 and Au2 is less sure than the known error says. Those of linear gold(I) were 11 to 38% too small, and those of square-planar gold(III) up to 1.9 mm/s off, most of all where the measured one is near zero.", "At Sc1, Sc2, Sc3 and Pd, a coarser mesh of k-points may change the gradient by up to a quarter, or by 0.04 × 10²¹ V/m² where it is small.", "Where the asymmetry is near 1, Vzz's sign and axis say little."]}, "run_times": {"this_property": ["Our DFT code, r²SCAN single point with electric field gradients (8 atoms, 2,448 k-points): 83 s on 4 vCPUs (Intel Xeon).", "Our DFT code, r²SCAN single point with electric field gradients on a coarser k-mesh as a check (8 atoms, 1,200 k-points): 63 s on 4 vCPUs (Intel Xeon).", "Our DFT code, r²SCAN single point (8 atoms, 576 k-points): 33 s on 4 vCPUs (AMD EPYC).", "Together these used 12 vCPU-minutes."]}}